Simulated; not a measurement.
{"formula": "BiS2", "space_group": "C2/m", "property": "point defect", "of": {"defect": "P on S's site", "site": ["S", "4i", 0.4229, 0, 0.4653]}, "method": {"name": "HSE06 supercell at one k-point, with the atoms held where r²SCAN+rVV10 left them after a search in PBEsol, and corrected for its size", "program": "VASP 6.6.1, with our DFT code for the band gap and the permittivities, and pydefect 0.10.1 for the correction", "known_error": "Only two deep acceptors' levels were checked, which were 0.06 and 0.13 eV deeper than measured."}, "notes": ["Charges from +3 to −1 were calculated, in a supercell of 48 atoms whose images lie 10.0 Å apart. There, at one mean-value k-point, away from Γ, VASP relaxed 18 defect structures with PBEsol, and then, with r²SCAN+rVV10, the best at each charge that the defect held. A relaxation stops, often at its first step in the second functional, once it is predicted to gain under 4 meV more in the first or 8 meV in the second, and that gain is counted. One that runs out of steps may have up to 50 meV left. The size correction (after Kumagai and Oba) uses a static permittivity of 18 to 112 by axis. Of three sites it is on the one that is lowest at a charge of −1, by 0.15 and 0.73 eV in PBEsol. Its other charges were started only there, and on another site its levels may differ. Of the four sites that S has, only three were calculated.", "Only the nearest neighbours are listed, so longer bonds may be left out.", "The remaining notes are on the crystal's structure and ground state.", "Without spin–orbit coupling, the gap in r²SCAN+rVV10 of a compound of Pb, Bi or Po can be far wider than the real one, as it is in PbTe and Bi₂Te₃.", "With spin–orbit coupling a gap in r²SCAN+rVV10 is usually too narrow, so it needn't be nearer the real one than the gap without."], "caution": "Some of these results are doubtful; see the notes after them.", "values": {"host_band_gap_eV": 1.69, "stable_charges": null, "transition_levels": [{"charges": "+3/+1", "above_valence_band_eV": null, "below_conduction_band_eV": null}, {"charges": "+1/-1", "above_valence_band_eV": null, "below_conduction_band_eV": null}]}, "structure": {"cell": {"a": 15.835, "b": 4.021, "c": 11.403, "beta": 127.46}, "sites": [["Bi", "4i", 0.1053, 0, 0.3844], ["Bi", "4i", 0.203, 0, 0.1047], ["S", "4i", 0.1565, 0, 0.8409], ["S", "4i", 0.2866, 0, 0.6509], ["S", "4i", 0.4229, 0, 0.4653], ["S", "4i", 0.4642, 0, 0.052]], "relaxed_in": "r²SCAN+rVV10", "starting_structure": "a calculated one from the Materials Project"}, "ground_state": {"method": "r²SCAN+rVV10", "program": "our DFT code", "energy_above_hull_meV_per_atom": 11, "magnetic_order": "none"}, "notes_on_the_results": {"notes": ["VASP then ran HSE06 on four of the defect's structures and on the perfect cell, with the atoms held. Those are the states that were stable in r²SCAN or might become so, and the hybrid hasn't tested any other charge. The valence-band top is the perfect cell's highest level, moved by r²SCAN's step from its k-point to the true top, and the gap of 1.7 eV is HSE06's by our DFT code. These values leave out spin–orbit coupling, which narrows the ground state's gap by 0.40 eV.", "As the Fermi level rises through the gap, the defect's charge seems to go from +3 to +1, then −1. (+3/+1) isn't settled, and came out 0.59 eV above the valence-band top and 1.10 eV below the conduction-band bottom. It takes more than one electron at once (negative U), and there the charge +2 lies 0.20 eV higher. (+1/−1) isn't settled: at a charge of 0, the search for a trapped hole found only one that has at most a quarter of its orbital on any one atom, and whose depth this method can't give. Whatever that state's energy, the charges +1 and −1 cross 0.60 eV above the valence-band top and 1.09 eV below the conduction-band bottom, so the acceptor level is at least that deep. The charge of +1 may not be stable at all, since the state at a charge of 0 may lie lower.", "Counting from the valence-band top, the study from r²SCAN+rVV10's energies, in the same gap, has (+3/+1) at 0.52 eV; (+1/−1) unsettled at 0.55 eV.", "At a charge of −1, it has 1 S at 2.09 Å, where S had 1 S at 2.06 Å. At a charge of +1, it has 2 S at 2.10 to 2.17 Å, where S had 1 S at 2.06 Å, and lies 0.8 Å off the site. At a charge of +3, it has 3 S at 2.07 to 2.17 Å, where S had 1 S at 2.06 Å, and lies 1.4 Å off the site."]}, "run_times": {"this_property": ["Our DFT code, r²SCAN single point, 2 runs (12 atoms): 6 s (40 k-points) and 11 s (135 k-points) on 4 vCPUs.", "Our DFT code, r²SCAN single point with band energies, 3 runs (12 atoms, 40 k-points): from 6 s (bands at 63 k-points) to 8 s (bands at 87 k-points) on 16 vCPUs (AMD EPYC), summing to 21 s.", "Our DFT code, r²SCAN single point with band energies, 2 runs (12 atoms): 9 s (81 k-points, bands at 4 k-points) and 11 s (40 k-points, bands at 26 k-points) on 4 vCPUs (AMD EPYC).", "Our DFT code, HSE06 single point with band energies (12 atoms, 81 k-points, bands at 8 k-points): 4.2 min on 16 vCPUs (AMD EPYC).", "Our DFT code, r²SCAN DFPT Γ-point phonons, permittivity and Born charges with their ground state (12 atoms, 60 k-points, further k-points of its own for the field's response): 75 s on 16 vCPUs (AMD EPYC).", "Our DFT code, r²SCAN DFPT Γ-point phonons with their ground state (12 atoms, 240 k-points): 70 s on 16 vCPUs (AMD EPYC).", "pydefect, finite-size charge corrections, 29 runs: 2 to 3 s each on 4 vCPUs, summing to 67 s.", "Its runs, timed or not, include those on the perfect crystal, and the semilocal search for the defect's structures."]}}